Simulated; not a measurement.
{"formula": "Gd2PuO6", "space_group": "P-3m1", "property": "relaxed structure and formation energy", "method": {"name": "r²SCAN", "program": "dft", "known_error": "On compounds of Pa to Cm in our tests, with or without rVV10, it missed over 50 measured formation enthalpies by 0.07 to 0.08 eV per atom and 147 volumes by 2.2% on average."}, "notes": ["A learned potential took the relaxation's first steps, and DFT finished it. No distortion of lower symmetry was looked for, except any that an order of spins or orbitals brings, so the crystal may be unstable against one.", "The values with spin–orbit coupling rest on a further run, with no atom moved and the spins started along c. All the others leave it out. With Pa to Cm we haven't tested the coupling's effect on the formation energy against measurement, and it can differ much between functionals and between programs.", "The hull is built from a list of measured and predicted phases of these elements, in the same method. Most of those were relaxed by a learned potential and then loosely by DFT, which in a few left the potential's cell as it was.", "In our tests the cohesive energies of Th to Cm missed by up to 1 eV per atom.", "The density takes Pu's mass number as 244.", "A label such as O1 counts that element's sites, in the structure's order.", "Our list of phases has no other structure of this formula, so none was compared.", "A partly filled 5f shell has several states in r²SCAN, and a calculation can end in one that is up to 0.1 eV per atom above the lowest, with another gap and another ranking of the magnetic orders.", "The moments on plutonium are the spins alone, without the orbital moment, which opposes the spin and is usually as large or larger. The real moments on plutonium, and their order, may be quite different, or they may vanish.", "Plutonium has no stable isotope, so this crystal is radioactive.", "r²SCAN can choose the wrong magnetic order, or give one to a crystal that really has none."], "caution": "Some of these results are doubtful; see the notes after them.", "values": {"formation_energy_eV_per_atom": -3.332, "energy_above_hull_meV_per_atom": 16, "cohesive_energy_eV_per_atom": 6.48, "band_gap_eV": 0.39, "gap_is_direct": false, "least_direct_gap_eV": 0.53, "density_g_per_cm3": 9.25, "volume_Å3_per_atom": 13.05, "magnetic_order": "ferromagnetic", "kind_of_order_is_decided_in_this_method": false, "net_moment_μB_per_formula_unit": 16.0, "formation_energy_with_spin_orbit_eV_per_atom": -3.378, "band_gap_with_spin_orbit_eV": 0.36, "dimensions_of_bonding": 3, "is_polar": false, "nearest_neighbours_Å": {"Pu–O": 1.94, "Gd–O": 2.31}, "neighbours": {"Gd": "8 O at 2.31 to 2.54 Å [GdO₈ cube]", "Pu": "8 O (2 at 1.94 and 6 at 2.30 Å, the nearest two 180° apart) [distorted PuO₈ cube]", "O1": "1 Pu at 1.94 Å and 3 Gd at 2.51 Å", "O2": "3 Pu at 2.30 Å and 1 Gd at 2.54 Å", "O3": "4 Gd (3 at 2.31 and 1 at 2.32 Å)"}, "shortest_distances_of_other_pairs_Å": {"Gd–Gd": 3.66, "Gd–Pu": 3.8, "Pu–Pu": 3.87}, "lowest_mixture_of_other_formulas": [{"formula": "GdPuO4", "space_group": "Fddd", "share_of_atoms": 0.533, "formation_energy_eV_per_atom": -3.439, "structure_is_by_analogy": true}, {"formula": "Gd6PuO12", "space_group": "R-3", "share_of_atoms": 0.422, "formation_energy_eV_per_atom": -3.583, "structure_is_by_analogy": true}, {"formula": "O2", "space_group": "C2/m", "share_of_atoms": 0.044, "formation_energy_eV_per_atom": -0.028, "structure_is_from": "the Materials Project"}], "energy_above_that_mixture_meV_per_atom": 16}, "structure": {"cell": {"a": 3.873, "c": 9.04}, "sites": [["Gd", "2d", "1/3", "2/3", 0.3394], ["Pu", "1a", 0, 0, 0], ["O", "2c", 0, 0, 0.2144], ["O", "2d", "1/3", "2/3", 0.0589], ["O", "2d", "1/3", "2/3", 0.5957]], "relaxed_in": "r²SCAN", "before_relaxation": {"source": "a guess, made by putting other elements into another crystal's structure, and relaxing or resizing it with learned potentials", "space_group": "P-3m1", "cell": {"a": 3.864, "c": 9.105}, "sites": [["Gd", "2d", "1/3", "2/3", 0.3394], ["Pu", "1a", 0, 0, 0], ["O", "2c", 0, 0, 0.2141], ["O", "2d", "1/3", "2/3", 0.062], ["O", "2d", "1/3", "2/3", 0.5948]]}}, "notes_on_the_results": {"notes": ["Through its 8 O, Gd shares edges with 9 Gd and 3 Pu. Through its 8 O, Pu shares edges with 6 Gd and 6 Pu.", "The formation energy is relative to ferromagnetic hcp Gd, distorted δ-Pu (not its usual form, antiferromagnetic in r²SCAN, unlike the real metal) and O₂ molecules.", "The relaxed crystal is itself among the listed phases, one built by analogy with a form of Ce₂ThO₆.", "The magnetic order is undecided, since an order that lay near or below parallel spins in rougher runs has no final run on this structure.", "A distortion to a lower symmetry strains the crystal by up to 1.4% and shifts atoms by up to 0.02 Å, which is averaged out in the structure that is given. Before that averaging, Pu has 8 O (2 at 1.94, 4 at 2.28 and 2 at 2.34 Å); Gd has 8 O at 2.30 to 2.54 Å.", "The band gap is indirect, from A to a point near k = (0.19, 0.19, 0). Both edges of the gap belong to the majority spin. The least direct gap within one spin lies at A. r²SCAN puts the filled 5f levels of plutonium too high and the empty ones too low, so the real gap may be much wider than r²SCAN's, as it was by 1.5 to 2 eV in our tests of three dioxides. Here k is in the reciprocal axes of the conventional cell.", "Spin–orbit coupling changes the gap by at most a third, and on average narrows the direct gaps by under a third of the least one, so the bands are taken not to be inverted by it."]}, "run_times": {"relaxation_and_ground_state": ["The learned potential PET-OMat, first guess at the structure, which DFT may not use (9 atoms): 8 s on 4 vCPUs (AMD EPYC).", "r²SCAN single point, 8 runs (spin-polarised): from 29 s (9 atoms, 243 k-points, light settings) to 2.1 min (18 atoms, 128 k-points, light settings) on 4 vCPUs (Intel Xeon), summing to 8.0 min.", "r²SCAN single point, 22 runs (spin-polarised): from 31 s (9 atoms, 243 k-points, light settings) to 5.3 min (18 atoms, 128 k-points, light settings) on 16 vCPUs, summing to 33 min.", "r²SCAN relaxation, 5 runs (spin-polarised): from 48 s (18 atoms, 96 k-points, 5 steps) to 1.9 min (18 atoms, 168 k-points, 5 steps) on 16 vCPUs, summing to 7.0 min.", "r²SCAN single point with band energies, 2 runs (9 atoms, 320 k-points, spin-polarised): 22 s (bands at 281 k-points) and 38 s (bands at 43 k-points) on 16 vCPUs.", "r²SCAN single point with band energies (9 atoms, 120 k-points, bands at 19 k-points, spin-polarised): 60 s on 4 vCPUs (Intel Xeon).", "r²SCAN+SOC single point with band energies, 2 runs (9 atoms, 120 k-points): 43 s (bands at 19 k-points) and 90 s (with a search for the band edges over many further k-points) on 16 vCPUs (AMD EPYC).", "Together these used 12 vCPU-hours."]}}